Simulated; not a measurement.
{"formula": "Bi12SiO20", "space_group": "I23", "property": "the gap, split-off energies, and Rashba and valley splittings of an insulator", "method": {"name": "a study of the band edges with spin–orbit coupling, starting from the crystal as relaxed in r²SCAN", "program": "dft", "settings": {"functional": "r2SCAN"}, "run_in": "r²SCAN with spin–orbit coupling", "as_run": ["The DFT code calculated the crystal again in r²SCAN with spin–orbit coupling, self-consistently and with no atom moved."], "in_general": "The DFT code finds the band edges self-consistently with spin–orbit coupling, on the ground state's structure. A Rashba or other linear coefficient is half the slope at which the spins' branches part, from where time reversal joins them. In r²SCAN, split-off energies lie typically 5% under the measurements in Carrier and Wei (arXiv:cond-mat/0403409). One giant Rashba splitting matches Sakano's photoemission (arXiv:1205.3005). The gaps are too narrow. The DFT code gives the levels and spins. Our own scripts take their differences and slopes, and take the crystal field out of a split-off energy by Hopfield's model."}, "notes": ["The DFT code calculated the crystal again in r²SCAN with spin–orbit coupling, self-consistently and with no atom moved."], "caution": "Some of these results are doubtful; see the notes after them.", "structure": {"cell": {"a": 10.147}, "sites": [["Bi", "24f", 0.0162, 0.1759, 0.3178], ["Si", "2a", 0, 0, 0], ["O", "8c", 0.1972, 0.1972, 0.1972], ["O", "8c", 0.4061, 0.4061, 0.4061], ["O", "24f", 0.0136, 0.3667, 0.7503]], "relaxed_in": "r²SCAN", "starting_structure": "a measured one from the Crystallography Open Database"}, "values": {"band_gap_with_spin–orbit_coupling_in_r²SCAN_in_eV": 2.56, "split-off_energy_of_the_valence_edge_in_r²SCAN_in_eV": null, "spin_splitting_at_the_valence_edge_in_r²SCAN_in_meV": 3, "linear_coefficient_of_the_valence_edge's_spin_splitting_in_r²SCAN_in_eV_Å": null, "share_of_Rashba's_pattern_in_the_valence_edge's_spins_in_r²SCAN_in_%": null, "share_of_the_valence_edge's_spins_on_one_axis_in_r²SCAN_in_%": null, "overall_share_of_the_valence_edge's_spins_on_one_axis_in_r²SCAN_in_%": null, "split-off_energy_of_the_conduction_edge_in_r²SCAN_in_eV": null, "spin_splitting_at_the_conduction_edge_in_r²SCAN_in_meV": 180, "linear_coefficient_of_the_conduction_edge's_spin_splitting_in_r²SCAN_in_eV_Å": null, "share_of_Rashba's_pattern_in_the_conduction_edge's_spins_in_r²SCAN_in_%": null, "share_of_the_conduction_edge's_spins_on_one_axis_in_r²SCAN_in_%": null, "overall_share_of_the_conduction_edge's_spins_on_one_axis_in_r²SCAN_in_%": null, "valley_splitting_of_the_valence_edge_in_r²SCAN_in_meV": 0}, "notes_on_the_results": {"notes": ["Band gap with the coupling: 2.56 eV, indirect, from a point near k = (0.03, 0.03, 0) to a point near k = (0.66, 0, 0), against 2.91 eV without it. Here k is in the reciprocal axes of the conventional cell.", "Without the coupling, the valence edge at Γ is a threefold level. With it, the second pair of levels there lies under 1 meV lower than the first, and the third 5.1 meV lower. The closest fit to one threefold level has a split-off energy of 5.1 meV. That doesn't count as a value, since without the coupling another level lies 404 meV lower, and the coupling here may be strong enough to mingle the two.", "Without the coupling, the conduction edge isn't a threefold level that lies clear of the other bands, so it gets no split-off energy.", "Spins at the valence edge: the band's two branches lie 2.8 meV apart. The edge lies 0.027 Å⁻¹ from Γ, where time reversal makes them meet, and 3.4 meV higher than the band there. That is more than the splitting, so the edge has been moved by something else, and no linear coefficient describes it.", "Spins at the conduction edge: the band's two branches lie 180 meV apart. The edge is a valley away from the k-points at which time reversal makes them meet, so it has no linear coefficient."]}, "run_times": {"this_calculation": ["r²SCAN+SOC single point with band energies (33 atoms, 3×3×3 k-mesh, with a search for the band edges over many further k-points): 21 min on 16 vCPUs (Intel Xeon)."]}}